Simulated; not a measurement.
{"formula": "HfSe3", "space_group": "P2_1/m", "property": "Raman spectrum", "method": {"name": "harmonic modes at Γ, from force constants by displacements in r²SCAN+rVV10, and Born charges and Raman tensors by perturbation theory in r²SCAN, with Placzek's formula for a powder's areas at 532 nm and 300 K, off resonance", "program": "The DFT code, with our own scripts for the modes, their symmetries and their areas", "known_error": "In our tests on 40 insulators, half of 110 measured Raman lines were met within 1.4%, and nine in ten within 7%; the line of largest area was the one that is measured strongest in 8 of 10 crystals (whose spectra we took from memory), and no efficiency was set against a measured one."}, "notes": ["Strongest means of largest area. Widths aren't calculated, and a narrow line may stand taller.", "Only a few kinds of bond are examined in naming a mode's motion, so it may also stretch others.", "The values leave out spin–orbit coupling.", "The remaining notes are on the crystal's structure and ground state.", "With spin–orbit coupling a gap in r²SCAN+rVV10 is usually too narrow, so it needn't be nearer the real one than the gap without."], "caution": "Some of these results are doubtful; see the notes after them.", "structure": {"cell": {"a": 5.404, "b": 3.726, "c": 9.464, "beta": 97.66}, "sites": [["Hf", "2e", 0.214, 0.25, 0.3435], ["Se", "2e", 0.047, 0.25, 0.8259], ["Se", "2e", 0.6117, 0.25, 0.8307], ["Se", "2e", 0.7372, 0.25, 0.4469]], "relaxed_in": "r²SCAN+rVV10", "starting_structure": "a calculated one from the Materials Project"}, "values": {"lines_allowed_by_symmetry": 12, "strongest_line_cm-1": 292, "strongest_line_percent_of_area": 65, "strongest_line_efficiency_1e-9_per_cm_per_sr": 87000, "total_efficiency_1e-9_per_cm_per_sr": 130000, "lines": [{"frequency_cm-1": 50, "symmetry": "Ag", "area_percent_of_strongest": null, "kinetic_energy_and_motion": "Se 85%, Hf 15%; shifts Se₂ groups"}, {"frequency_cm-1": 61, "symmetry": "Bg", "area_percent_of_strongest": 2, "kinetic_energy_and_motion": "Se 99%; turns Se₂ groups"}, {"frequency_cm-1": 64, "symmetry": "Bg", "area_percent_of_strongest": "<1", "kinetic_energy_and_motion": "Se 55%, Hf 45%"}, {"frequency_cm-1": 65, "symmetry": "Ag", "area_percent_of_strongest": "<1", "kinetic_energy_and_motion": "Se 53%, Hf 47%"}, {"frequency_cm-1": 100, "symmetry": "Ag", "area_percent_of_strongest": 2, "kinetic_energy_and_motion": "Se 57%, Hf 43%"}, {"frequency_cm-1": 140, "symmetry": "Bg", "area_percent_of_strongest": "<1", "kinetic_energy_and_motion": "Se 99%"}, {"frequency_cm-1": 150, "symmetry": "Bg", "area_percent_of_strongest": 1, "kinetic_energy_and_motion": "Hf 53%, Se 47%; stretches Hf–Se"}, {"frequency_cm-1": 166, "symmetry": "Ag", "area_percent_of_strongest": 4, "kinetic_energy_and_motion": "Se 68%, Hf 32%"}, {"frequency_cm-1": 168, "symmetry": "Ag", "area_percent_of_strongest": 26, "kinetic_energy_and_motion": "Se 70%, Hf 30%"}, {"frequency_cm-1": 197, "symmetry": "Ag", "area_percent_of_strongest": "<1", "kinetic_energy_and_motion": "Se 93%; stretches Hf–Se"}, {"frequency_cm-1": 205, "symmetry": "Ag", "area_percent_of_strongest": 17, "kinetic_energy_and_motion": "Se 79%, Hf 21%; stretches Hf–Se"}, {"frequency_cm-1": 292, "symmetry": "Ag", "area_percent_of_strongest": 100, "kinetic_energy_and_motion": "Se 96%; stretches Se–Se"}], "optical_modes_by_where_symmetry_allows_them": {"Raman": "8Ag + 4Bg", "infrared": "3Au + 6Bu"}, "mean_electronic_permittivity": 9.27}, "ground_state": {"method": "r²SCAN+rVV10", "program": "dft", "energy_above_hull_meV_per_atom": 0, "magnetic_order": "none"}, "notes_on_the_results": {"notes": ["Its lines under 50 cm⁻¹ aren't counted among the strongest, in the shares or in the efficiencies. They lie close to the laser's own line, and their areas go nearly as the inverse square of an unsure frequency. As calculated, and in percent of the strongest line above 50 cm⁻¹, the area is under 1 at 50 cm⁻¹.", "In the vibration at 292 cm⁻¹, with the largest move of an atom taken as 0.1 Å, the first-order changes of length include +0.20 Å for Se–Se (2.36 Å long) and −0.01 to +0.07 Å for Hf–Se (2.71 to 2.88 Å long, and changing most at 2.73).", "With a least direct gap of only 0.81 eV in r²SCAN+rVV10, the Raman strengths are rough, and in our test a gap of 1.2 eV gave ZnO the wrong strongest line. They grow fast as a gap narrows, so any error in the gap shows in them, and a laser of 2.33 eV that is near the real gap, or above it, gives other strengths, by resonance.", "A separate calculation of its harmonic spectrum, by frozen waves, found no imaginary mode at its own wavevectors.", "The remaining notes are on the crystal's structure and ground state.", "At its size, the gap in r²SCAN+rVV10 is typically 20 to 40% too narrow, by our tests, and can be under half the real one."]}, "run_times": {"this_property": ["r²SCAN+rVV10 finite-difference Γ-point phonons with their ground state (8 atoms, 126 k-points): 81 s on 16 vCPUs (AMD EPYC).", "r²SCAN DFPT permittivity and Born charges with their ground state (8 atoms, 126 k-points, 840-point k-mesh for the density and further k-points of its own for the field's response): 10 min on 16 vCPUs (Intel Xeon).", "r²SCAN DFPT Raman tensors and χ⁽²⁾ with their ground state (8 atoms, 90 k-points, 1,428-point k-mesh for the density and further k-points of its own for the field's response): 45 min on 16 vCPUs (AMD EPYC).", "Together these used 15 vCPU-hours."]}}